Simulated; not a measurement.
{"formula": "NaCaAlF6", "space_group": "P321", "property": "Seebeck coefficient against doping and temperature", "of": {"carriers": "electrons"}, "method": {"name": "Boltzmann equation at a constant relaxation time, on r²SCAN's bands with spin–orbit coupling", "program": "The DFT code and BoltzTraP2 26.3.1", "known_error": "In our only tests with gaps over 1 eV in r²SCAN, on three oxides and TiCoSb, whose gaps reach 2.2 eV, it fell short of all 14 measured coefficients, typically by a third."}, "notes": ["BoltzTraP2 interpolated the bands from 36 k-points that symmetry leaves distinct, and misses further points near the edges by about 1 meV.", "Each mass is that of one parabolic band with as many electrons and the same conductivity or Seebeck coefficient.", "The values without an axis are for grains of all orientations side by side.", "While one sign of carrier conducts, the coefficient depends on how the relaxation time changes with energy, and not on its length. The second set of values has scattering in proportion to the density of states, which in doped crystals missed measurements by more, nearly always falling short, and sometimes had the wrong sign.", "The highest power factor is sought among the dopings of 10¹⁷ to 10²¹ per cm³ that give the coefficient the carriers' own sign, and leave the Fermi level within 0.5 eV of the gap.", "Doping only moves the Fermi level in the static crystal's bands, which is crude at 10²¹ per cm³. Phonon drag and polarons are left out, and whether the crystal can be so doped or so heated isn't calculated.", "The remaining notes are on the crystal's structure and ground state.", "The gap of a halide in r²SCAN is typically 25 to 35% too narrow, by our tests."], "caution": "Some of these results are doubtful; see the notes after them.", "structure": {"cell": {"a": 8.913, "c": 5.055}, "sites": [["Na", "3e", 0.2877, 0, 0], ["Ca", "3f", 0.6284, 0, 0.5], ["Al", "1b", 0, 0, 0.5], ["Al", "2d", "1/3", "2/3", -0.0004], ["F", "6g", 0.0852, 0.8913, 0.2992], ["F", "6g", 0.1428, 0.5542, 0.2076], ["F", "6g", 0.2248, 0.7492, 0.7919]], "relaxed_in": "r²SCAN", "starting_structure": "a measured one from the Crystallography Open Database"}, "values": {"net_doping_per_cm3": [1e+18, 1e+19, 1e+20, 1e+21], "seebeck_coefficient_microvolt_per_K": {"300 K": [-423, -231, -78, null], "600 K": [-514, -318, -140, null], "900 K": [-568, -371, -184, null]}, "seebeck_coefficient_with_scattering_by_density_of_states_microvolt_per_K": {"300 K": [-373, -187, -53, null], "600 K": [-466, -271, -103, null], "900 K": [-520, -324, -144, null]}, "seebeck_coefficient_by_axis_microvolt_per_K": {"a": {"300 K": [-422, -230, -78, null], "600 K": [-513, -317, -140, null], "900 K": [-569, -372, -186, null]}, "c": {"300 K": [-426, -233, -79, null], "600 K": [-514, -318, -138, null], "900 K": [-566, -368, -180, null]}}, "conductivity_over_relaxation_time_1e18_per_ohm_m_s": {"300 K": [0.048, 0.48, 4.7, null], "600 K": [0.047, 0.47, 4.6, null], "900 K": [0.047, 0.47, 4.6, null]}, "conductivity_over_relaxation_time_by_axis_1e18_per_ohm_m_s": {"a": {"300 K": [0.049, 0.48, 4.7, null], "600 K": [0.047, 0.47, 4.6, null], "900 K": [0.047, 0.47, 4.6, null]}, "c": {"300 K": [0.047, 0.47, 4.7, null], "600 K": [0.047, 0.47, 4.7, null], "900 K": [0.046, 0.46, 4.6, null]}}, "fermi_level_above_the_conduction_band_bottom_eV": {"300 K": [-0.06, 0.01, 0.13, null], "600 K": [-0.18, -0.05, 0.11, null], "900 K": [-0.32, -0.13, 0.08, null]}, "conductivity_mass_in_electron_masses": {"300 K": [0.59, 0.59, 0.6, null], "600 K": [0.6, 0.6, 0.61, null], "900 K": [0.6, 0.6, 0.61, null]}, "seebeck_mass_in_electron_masses": {"300 K": [0.58, 0.58, 0.58, null], "600 K": [0.58, 0.59, 0.59, null], "900 K": [0.59, 0.59, 0.6, null]}, "highest_power_factor_over_relaxation_time_1e10_W_per_m_K2_s": {"300 K": 3.2, "600 K": 9.1, "900 K": 17}, "doping_at_that_power_factor_per_cm3": {"300 K": 4e+19, "600 K": 1e+20, "900 K": 2e+20}, "seebeck_coefficient_at_that_power_factor_microvolt_per_K": {"300 K": -130, "600 K": -125, "900 K": -126}, "gap_of_these_bands_eV": 8.17}, "ground_state": {"method": "r²SCAN", "program": "dft", "energy_above_hull_meV_per_atom": 0, "magnetic_order": "none"}, "notes_on_the_results": {"notes": ["The bands have a gap of 8.17 eV, against a gap of 8.17 eV without spin–orbit coupling.", "Within 0.3 eV of their bottom, the conduction bands have minima at Γ (one valley).", "A null Seebeck coefficient at one doping is where the Fermi level would lie over 0.5 eV beyond the gap, which wasn't calculated."]}, "run_times": {"this_property": ["r²SCAN+SOC single point with band energies, 2 runs (27 atoms, 36 k-points): 47 s (bands at 52 k-points) and 65 s (bands at 24 k-points) on 16 vCPUs.", "BoltzTraP2, band interpolation and Boltzmann transport (27 atoms, 60 bands, 36 irreducible k-points): 12 s on 4 vCPUs (AMD EPYC).", "BoltzTraP2, band interpolation and search for valleys (27 atoms, 60 bands, 36 irreducible k-points): 3 s on 4 vCPUs (AMD EPYC).", "Together these used 31 vCPU-minutes."]}}